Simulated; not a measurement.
{"formula": "KAsSe2", "space_group": "Cc", "property": "the gap, split-off energies, and Rashba and valley splittings of an insulator", "method": {"name": "a study of the band edges with spin–orbit coupling, starting from the crystal as relaxed in r²SCAN+rVV10", "program": "dft", "settings": {"functional": "r2SCAN"}, "run_in": "r²SCAN with spin–orbit coupling", "as_run": ["The DFT code calculated the crystal again in r²SCAN with spin–orbit coupling, self-consistently and with no atom moved."], "in_general": "The DFT code finds the band edges self-consistently with spin–orbit coupling, on the ground state's structure. A Rashba or other linear coefficient is half the slope at which the spins' branches part, from where time reversal joins them. In r²SCAN, split-off energies lie typically 5% under the measurements in Carrier and Wei (arXiv:cond-mat/0403409). One giant Rashba splitting matches Sakano's photoemission (arXiv:1205.3005). The gaps are too narrow. The DFT code gives the levels and spins. Our own scripts take their differences and slopes, and take the crystal field out of a split-off energy by Hopfield's model.", "caveats": ["It is sometimes given in P1, a subgroup of this structure's Cc."]}, "notes": ["The DFT code calculated the crystal again in r²SCAN with spin–orbit coupling, self-consistently and with no atom moved."], "structure": {"cell": {"a": 7.72, "b": 10.449, "c": 12.673, "beta": 108.74}, "sites": [["K", "4a", 0, 0.028, 0], ["K", "4a", 0.0606, 0.2808, 0.7653], ["As", "4a", 0.014, 0.4275, 0.4419], ["As", "4a", 0.0683, 0.3412, 0.173], ["Se", "4a", 0.3057, 0.4881, 0.2085], ["Se", "4a", 0.3557, 0.2259, 0.004], ["Se", "4a", 0.3409, 0.0529, 0.7416], ["Se", "4a", 0.3773, 0.1285, 0.4764]], "relaxed_in": "r²SCAN+rVV10", "starting_structure": "a calculated one from the Materials Project"}, "values": {"band_gap_with_spin–orbit_coupling_in_r²SCAN_in_eV": 1.72, "split-off_energy_of_the_valence_edge_in_r²SCAN_in_eV": null, "spin_splitting_at_the_valence_edge_in_r²SCAN_in_meV": 67, "linear_coefficient_of_the_valence_edge's_spin_splitting_in_r²SCAN_in_eV_Å": null, "share_of_Rashba's_pattern_in_the_valence_edge's_spins_in_r²SCAN_in_%": null, "share_of_the_valence_edge's_spins_on_one_axis_in_r²SCAN_in_%": null, "overall_share_of_the_valence_edge's_spins_on_one_axis_in_r²SCAN_in_%": null, "split-off_energy_of_the_conduction_edge_in_r²SCAN_in_eV": null, "spin_splitting_at_the_conduction_edge_in_r²SCAN_in_meV": 6, "linear_coefficient_of_the_conduction_edge's_spin_splitting_in_r²SCAN_in_eV_Å": null, "share_of_Rashba's_pattern_in_the_conduction_edge's_spins_in_r²SCAN_in_%": null, "share_of_the_conduction_edge's_spins_on_one_axis_in_r²SCAN_in_%": null, "overall_share_of_the_conduction_edge's_spins_on_one_axis_in_r²SCAN_in_%": null, "valley_splitting_of_the_valence_edge_in_r²SCAN_in_meV": 67}, "notes_on_the_results": {"notes": ["Band gap with the coupling: 1.72 eV, indirect, from a point near k = (0, 0.33, 0) to a point near k = (0.03, 1, −0.2), against 1.80 eV without it. Here k is in the reciprocal axes of the conventional cell.", "Without the coupling, neither edge is a threefold level that lies clear of the other bands, so no split-off energy is given.", "Spins at the valence edge: the band's two branches lie 67 meV apart, with their spins along [3 0 2]. The edge is a valley away from the k-points at which time reversal makes them meet, so it has no linear coefficient. Of such points the band comes nearest to the edge at the zone-boundary point k = (0, 0, 0.5), 69 meV lower, near which its branches part by 2αk, with α of 0.43 eV Å roughly along [1 0 0], 0.15 roughly along [2 0 3], and next to nothing at right angles to both.", "Spins at the conduction edge: the band's two branches lie 6.3 meV apart. The edge lies 0.100 Å⁻¹ from the zone-boundary point k = (0, 1, 0), where time reversal makes them meet, and 33 meV lower than the band there. That is more than the splitting, so the edge has been moved by something else, and no linear coefficient describes it. Close to that point the band's branches part by 2αk, with α of 0.17 eV Å roughly along [1 0 2] and next to nothing across it, which doesn't count as the edge's."]}, "run_times": {"this_calculation": ["r²SCAN single point (16 atoms, 24 k-points): 16 s on 4 vCPUs (AMD EPYC).", "r²SCAN single point (16 atoms, 75 k-points): 11 s on 16 vCPUs (AMD EPYC).", "r²SCAN single point with band energies, 2 runs (16 atoms, 24 k-points): 17 s (bands at 80 k-points) and 19 s (bands at 58 k-points) on 16 vCPUs (AMD EPYC).", "r²SCAN single point with band energies (16 atoms, 24 k-points, bands at 10 k-points): 21 s on 4 vCPUs (AMD EPYC).", "r²SCAN+SOC single point with band energies (16 atoms, 24 k-points, with a search for the band edges over many further k-points): 86 s on 16 vCPUs (AMD EPYC).", "Together these used 38 vCPU-minutes."]}}